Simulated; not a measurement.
{"formula": "Ag2Al2Te3S", "space_group": "C2", "property": "point defect", "of": {"defect": "N on S's site"}, "method": {"name": "HSE06 supercell at one k-point, with the atoms held where r²SCAN+rVV10 left them after a search in PBEsol, and corrected for its size", "program": "VASP 6.6.1, with our DFT code for the band gap and the permittivities, and pydefect 0.10.1 for the correction", "known_error": "Only two deep acceptors' levels were checked, which were 0.06 and 0.13 eV deeper than measured."}, "notes": ["Charges from +1 to −1 were calculated, in a supercell of 48 atoms whose images lie 11.5 Å apart. There, at one mean-value k-point, away from Γ, VASP relaxed eight defect structures with PBEsol, and then, with r²SCAN+rVV10, the best at each charge that the defect held. A relaxation stops, often at its first step in the second functional, once it is predicted to gain under 4 meV more in the first or 8 meV in the second, and that gain is counted. One that runs out of steps may have up to 50 meV left. The size correction (after Kumagai and Oba) uses a static permittivity of 8.9 to 9.5 by axis.", "Only the nearest neighbours are listed, so longer bonds may be left out.", "The remaining notes are on the crystal's structure and ground state.", "r²SCAN+rVV10 puts Cu's and Ag's filled d levels too high, so such a compound's gap is typically 0.6 to 1.1 eV too narrow, and can close."], "caution": "Some of these results are doubtful; see the notes after them.", "structure": {"cell": {"a": 12.931, "b": 6.252, "c": 6.12, "beta": 116.75}, "sites": [["Ag", "4c", 0.1121, 0, 0.8313], ["Al", "4c", 0.1183, 0.4647, 0.3849], ["Te", "2a", 0, 0.7032, 0], ["Te", "4c", 0.2476, 0.2207, 0.2635], ["S", "2b", 0, 0.2751, 0.5]], "relaxed_in": "r²SCAN+rVV10", "starting_structure": "a calculated one, made by putting other elements into a structure from the Materials Project or the Crystallography Open Database and relaxing it with the learned potential PET-OMat"}, "values": {"host_band_gap_eV": 2.15, "stable_charges": [0, -1], "transition_levels": [{"charges": "0/-1", "above_valence_band_eV": null, "below_conduction_band_eV": null}]}, "ground_state": {"method": "r²SCAN+rVV10", "program": "our DFT code", "energy_above_hull_meV_per_atom": 37, "magnetic_order": "none"}, "notes_on_the_results": {"notes": ["VASP then ran HSE06 on three of the defect's structures and on the perfect cell, with the atoms held. Those are the states that were stable in r²SCAN or might become so, and the hybrid hasn't tested any other charge. The valence-band top is the perfect cell's highest level, moved by r²SCAN's step from its k-point to the true top, and the gap of 2.2 eV is HSE06's by our DFT code. These values leave out spin–orbit coupling, which narrows the ground state's gap by 0.09 eV.", "A carrier is widely spread in the hybrid. In so small a cell its exchange with itself and the size correction then make its level too deep, so that isn't settled. In our tests such acceptors came out 0.15 to 0.35 eV deeper than measured.", "As the Fermi level rises through the gap, the defect's charge goes from 0 to −1. (0/−1) isn't settled, and came out 0.14 eV above the valence-band top and 2.01 eV below the conduction-band bottom. No positive state was found to be stable in the gap (though the crossing (+1/0) lies only 0.19 eV inside the valence band).", "Counting from the valence-band top, the study from r²SCAN+rVV10's energies, in the same gap, has (0/−1) shallow, about 0.067 eV from the valence-band top by a hydrogen-like model.", "At a charge of −1, it has 2 Al at 1.80 Å and 2 Ag at 2.27 Å, where S had 2 Al at 2.28 Å and 2 Ag at 2.55 Å, and lies 0.3 Å off the site. At a charge of 0, with one unpaired electron and 41% of the atoms' spin on four Te and one N, it has 2 Al at 1.81 Å and 2 Ag at 2.26 Å, where S had 2 Al at 2.28 Å and 2 Ag at 2.55 Å, and lies 0.3 Å off the site.", "At a charge of 0 a carrier has a wide orbital, which in so small a cell gains up to 0.10 eV too much by exchange with itself, so it may be bound that much less.", "At a charge of +1 at least one starting structure didn't settle, or rearranged the whole cell, and is left out."]}, "run_times": {"this_property": ["Our DFT code, r²SCAN single point, 2 runs (8 atoms): 8 s (48 k-points) and 11 s (180 k-points) on 4 vCPUs.", "Our DFT code, r²SCAN single point with band energies, 3 runs (8 atoms): from 8 s (48 k-points, bands at 5 k-points) to 20 s (48 k-points, bands at 106 k-points) on 4 vCPUs, summing to 36 s.", "Our DFT code, HSE06 single point with band energies (8 atoms, 50 k-points, bands at 4 k-points): 2.2 min on 16 vCPUs (AMD EPYC).", "Our DFT code, r²SCAN DFPT Γ-point phonons, permittivity and Born charges with their ground state (8 atoms, 72 k-points, further k-points of its own for the field's response): 76 s on 16 vCPUs (Intel Xeon).", "pydefect, finite-size charge corrections, 10 runs: 2 to 3 s each on 4 vCPUs (AMD EPYC), summing to 22 s.", "Its runs, timed or not, include those on the perfect crystal, and the semilocal search for the defect's structures."]}}